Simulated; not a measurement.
{"formula": "C13H13FO4", "space_group": "P2_1", "property": "refractive index and optical absorption", "method": {"name": "r²SCAN+rVV10 by independent particles, moved to HSE06's gap, without excitons, local fields, phonons or spin–orbit coupling", "program": "dft", "known_error": "In our tests on three crystals of molecules or rare-gas atoms the refractive index was 6 to 9% too high, partly because their relaxed cells are denser than the measured ones."}, "notes": ["The onsets rest on HSE06's gap, which is too narrow in such crystals, and leave out excitons, which lower a real edge and so take back much of that error, or reverse it. In our two tests, that gap lay 0.3 and 0.4 eV above the measured edge of absorption.", "The remaining notes are on the crystal's structure and ground state.", "In a crystal of molecules, the gap in r²SCAN+rVV10 was typically 35 to 45% narrower than by G₀W₀ in our tests."], "structure": {"cell": {"a": 6.086, "b": 10.53, "c": 8.704, "beta": 106.78}, "sites": [["C", "2a", 0.0256, 0, 0.2032], ["C", "2a", 0.023, 0.6995, 0.4383], ["C", "2a", 0.0298, 0.5552, 0.2137], ["C", "2a", 0.0439, 0.9805, 0.0348], ["C", "2a", 0.1192, 0.7932, 0.5504], ["C", "2a", 0.139, 0.656, 0.3324], ["C", "2a", 0.1482, 0.3974, 0.071], ["C", "2a", 0.221, 0.5043, 0.7891], ["C", "2a", 0.3334, 0.8428, 0.5567], ["C", "2a", 0.355, 0.7051, 0.3396], ["C", "2a", 0.371, 0.4115, 0.024], ["C", "2a", 0.3718, 0.6029, 0.8985], ["C", "2a", 0.4515, 0.7981, 0.4522], ["H", "2a", 0.0258, 0.8264, 0.6316], ["H", "2a", 0.1116, 0.9212, 0.2779], ["H", "2a", 0.1019, 0.2969, 0.0659], ["H", "2a", 0.1337, 0.0245, 0.768], ["H", "2a", 0.1432, 0.1596, 0.5665], ["H", "2a", 0.2132, 0.9412, 0.0404], ["H", "2a", 0.2265, 0.5095, 0.6652], ["H", "2a", 0.2736, 0.6854, 0.9168], ["H", "2a", 0.3813, 0.3369, 0.5413], ["H", "2a", 0.4106, 0.9171, 0.6412], ["H", "2a", 0.4443, 0.6704, 0.2568], ["H", "2a", 0.5023, 0.3457, 0.0907], ["H", "2a", 0.5153, 0.6319, 0.8547], ["O", "2a", 0.0128, 0.0967, 0.9465], ["O", "2a", 0.1768, 0.4466, 0.2283], ["O", "2a", 0.3239, 0.3867, 0.858], ["O", "2a", 0.4609, 0.5362, 0.0476], ["F", "2a", 0.1422, 0.1114, 0.2666]], "relaxed_in": "r²SCAN+rVV10", "starting_structure": "a measured one from the Crystallography Open Database"}, "values": {"refractive_index_at_long_wavelengths": 1.66, "electronic_permittivity": 2.76, "refractive_index_at_589_nm": 1.68, "refractive_index_at_589_nm_by_polarisation": {"at 53° from a": 1.66, "along b": 1.67, "at 36° from c": 1.72}, "birefringence_at_long_wavelengths": 0.049, "birefringence_at_589_nm": 0.054, "abbe_number": 41, "onset_of_direct_absorption_at_1_per_μm_eV": 5.63, "onset_above_band_gap_eV": 0.01, "onset_of_direct_absorption_at_10_per_μm_eV": 6.08, "direct_absorption_at_589_nm_per_μm": 0, "efficiency_of_an_ideal_solar_cell_0.5_μm_thick_by_direct_absorption_percent": 0.0}, "ground_state": {"method": "r²SCAN+rVV10", "program": "dft", "energy_above_hull_meV_per_atom": 269, "magnetic_order": "none"}, "notes_on_the_results": {"notes": ["Every transition is moved up by 1.13 eV, which makes the least direct gap 5.63 eV, as in HSE06. That is also its band gap, to within 0.02 eV.", "The transition across r²SCAN+rVV10's least direct gap, at Γ, is weak: its Kane energy 2|p|²/m is 0.11 eV, as a mean over polarisations. The first transition at that point whose mean Kane energy is 1 eV or more lies 0.51 eV higher.", "Some polarisation reaches 1 per μm at 5.63 eV, and at 5.74 eV all of them do, a spread of 0.11 eV. The first polarisation lies along a and the last along b, 90° apart.", "Up to 13 eV, the mean ε₂, smoothed by 0.1 eV, has peaks of 5.9 at 6.4 eV and 0.86 at 9.0 eV.", "The remaining notes are on the crystal's structure and ground state.", "Its volume ends 5% smaller than in the measured structure from which it began. The calculation leaves out thermal and zero-point expansion."]}, "run_times": {"this_property": ["HSE06 single point with band energies (62 atoms, 12 k-points, bands at 6 k-points): 51 s on 16 vCPUs (Intel Xeon).", "r²SCAN+rVV10 single point with independent-particle optics (62 atoms, 36 k-points, 18-point k-mesh for the optics, 234 bands, k·p interpolation between the k-points): 2.0 min on 16 vCPUs (Intel Xeon).", "r²SCAN+rVV10 single point with independent-particle optics (62 atoms, 36 k-points, 1 k-point for the optics, 96 empty bands): 26 s on 16 vCPUs (AMD EPYC).", "Together these used 52 vCPU-minutes."]}}